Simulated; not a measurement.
{"formula": "Cs5HgBi2", "space_group": "C2/c", "property": "Bader charges", "method": {"name": "r²SCAN+rVV10, with Bader's analysis of the density", "program": "our DFT code", "known_error": "In our tests on over 100 crystals, our DFT code's and VASP's mean charges of an element differed by 0.01 e in the median, and by about 0.3 e at most, in perchlorates, where our DFT code's match a calculation with all the electrons."}, "notes": ["A Bader charge is not an oxidation state: in a salt it's usually smaller, and in an alloy it also counts how the atoms share the space.", "Our own script averages the atoms' charges, and gives any maximum of the density on a bond between two like atoms of a non-metal or metalloid to those atoms.", "The values leave out spin–orbit coupling.", "The remaining notes are on the crystal's structure and ground state.", "The ground state's band edges weren't searched for again with spin–orbit coupling, so its gap with that may be too wide. The ground state's two gaps alone don't show whether spin–orbit coupling has inverted the bands.", "Without spin–orbit coupling, the gap in r²SCAN+rVV10 of a compound of Pb, Bi or Po can be far wider than the real one, as it is in PbTe and Bi₂Te₃.", "r²SCAN+rVV10 can choose the wrong magnetic order, or give one to a crystal that really has none."], "caution": "The crystal's structure or ground state is in some doubt; see the notes after the results.", "values": {"mean_charges_e": {"Cs": 0.65, "Hg": -0.56, "Bi": -1.34}, "mean_basin_volumes_Å3": {"Cs": 45.8, "Hg": 42.8, "Bi": 68.6}}, "structure": {"cell": {"a": 6.96, "b": 11.208, "c": 21.769, "beta": 99.08}, "sites": [["Cs", "4e", 0, 0.1438, 0.25], ["Cs", "8f", 0.0312, 0.1782, 0.0543], ["Cs", "8f", 0.06, 0.5008, 0.647], ["Hg", "4e", 0, 0.7712, 0.25], ["Bi", "8f", 0.0646, 0.1543, 0.6262]], "relaxed_in": "r²SCAN+rVV10", "starting_structure": "a calculated one from the Alexandria database"}, "ground_state": {"method": "r²SCAN+rVV10", "program": "our DFT code", "energy_above_hull_meV_per_atom": 48, "magnetic_order": "antiferromagnetic"}, "notes_on_the_results": {"notes": ["The basins leave out 2% of the cell, where the density is under 0.001 electrons per bohr³.", "The remaining notes are on the crystal's structure and ground state.", "The crystal's relaxation moved far from the starting structure."]}, "run_times": {"this_property": ["Our DFT code, r²SCAN+rVV10 single point with Bader charges (32 atoms, 60 k-points, spin-polarised): 8.7 min on 16 vCPUs (Intel Xeon)."]}}